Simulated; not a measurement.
{"formula": "In3GaN4", "space_group": "Cm", "property": "self-trapping of a carrier as a small polaron", "of": {"carrier": "electron"}, "method": {"name": "r²SCAN supercell at one k-point, searched from several distortions in PBEsol, with the carrier's self-interaction avoided by taking its energy from an orbital of the distorted, neutral cell and its forces from a run with a twentieth of it", "program": "VASP 6.6.1, with our DFT code for the permittivities", "known_error": "In 34 cases in oxides and halides, of which only three were free holes, it agreed with measurement on whether a carrier traps itself."}, "notes": ["A starting distortion around a single atom was calculated for In, and for no other element.", "Only a few of the crystal's bonds and sites were distorted, so a trap elsewhere isn't ruled out."], "caution": "The crystal's structure or ground state is in some doubt; see the notes after the results.", "structure": {"cell": {"a": 12.681, "b": 3.449, "c": 5.992, "beta": 117.93}, "sites": [["In", "2a", 0, 0, 0], ["In", "2a", 0.2441, 0, 0.9068], ["In", "2a", 0.4888, 0, 0.4893], ["Ga", "2a", 0.7457, 0, 0.4176], ["N", "2a", 0.1947, 0, 0.2137], ["N", "2a", 0.4337, 0, 0.0975], ["N", "2a", 0.6827, 0, 0.6624], ["N", "2a", 0.9213, 0, 0.5933]], "relaxed_in": "r²SCAN", "starting_structure": "an ordered model of a disordered alloy, made by putting other elements into a structure from the Materials Project or the Crystallography Open Database and relaxing it with the learned potential PET-OMat"}, "values": {"trapping_energy_eV": 0.0}, "ground_state": {"method": "r²SCAN", "program": "our DFT code", "energy_above_hull_meV_per_atom": 47, "magnetic_order": "none"}, "notes_on_the_results": {"notes": ["The supercell has 72 atoms, and its images lie 10.3 Å apart. In that cell, at one mean-value k-point, away from Γ, VASP relaxed four starting distortions with PBEsol, in which none bound the electron, and then the likeliest of them with r²SCAN. In r²SCAN, at that k-point, the undistorted cell's lowest empty orbital is 67% on N, 23% on In and 10% on Ga, counting only what lies within spheres about the atoms, which would miss much of it if it is s-like.", "No self-trapped electron was found. From the likeliest starting structure it spread too far to count as localised in both functionals, even when the forces that it exerts on the atoms were artificially increased. So the trapping energy is given as 0. A large polaron, wider than the cell, isn't ruled out.", "The remaining notes are on the crystal's structure and ground state.", "Another structure of this formula, one from the Materials Project in space group P6_3mc, lies 26 meV per atom below the crystal.", "In r²SCAN, a gap as narrow as this crystal's is often half the real one, or less."]}, "run_times": {"this_property": ["Our DFT code, r²SCAN single point (8 atoms, 80 k-points): 6 s on 4 vCPUs (Intel Xeon 6975P-C).", "Our DFT code, r²SCAN DFPT permittivity and Born charges with their ground state (8 atoms, 80 k-points): 64 s on 16 vCPUs (AMD EPYC).", "Our DFT code, r²SCAN DFPT Γ-point phonons with their ground state (8 atoms, 80 k-points): 5.4 min on 16 vCPUs (AMD EPYC)."]}}